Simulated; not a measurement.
{"formula": "Na2PO2N", "space_group": "Cmc2_1", "property": "electric field gradients and quadrupole couplings", "method": {"name": "r²SCAN", "program": "dft", "known_error": "In our tests on 74 crystals, 83 quadrupole couplings of various elements lay typically 10% from the measured ones, and within 25% four times in five, though small ones can be far off."}, "notes": ["The gradients are for atoms at rest. Vzz is the tensor's principal value of largest size. A coupling is the size of eQVzz/h, for the isotope's tabulated quadrupole moment Q (Stone, IAEA, INDC(NDS)-0833, 2021).", "The remaining notes are on the crystal's structure and ground state.", "The gap in r²SCAN is typically 20 to 30% too narrow, by our tests."], "caution": "Some of these results are doubtful; see the notes after them.", "structure": {"cell": {"a": 10.107, "b": 6.087, "c": 4.863}, "sites": [["Na", "8b", 0.162, 0.1577, 0], ["P", "4a", 0, 0.3581, 0.4662], ["O", "8b", 0.1246, 0.2149, 0.525], ["N", "4a", 0, 0.4146, 0.1386]], "relaxed_in": "r²SCAN", "starting_structure": "a calculated one, made by putting other elements into a structure from the Materials Project or the Crystallography Open Database and relaxing it with the learned potential PET-OMat"}, "values": {"sites": {"Na": {"Vzz_1e21_V_per_m2": 0.54, "asymmetry": 0.31, "Vzz_axis": "towards a neighbouring O", "isotope": "23Na", "quadrupole_coupling_size_MHz": 1.35, "highest_NQR_line_MHz": 0.688}, "P": {"Vzz_1e21_V_per_m2": -0.61, "asymmetry": 0.97}, "O": {"Vzz_1e21_V_per_m2": 8.7, "asymmetry": 0.09, "isotope": "17O", "quadrupole_coupling_size_MHz": 5.39, "highest_NQR_line_MHz": 1.61}, "N": {"Vzz_1e21_V_per_m2": 6.0, "asymmetry": 0.38, "isotope": "14N", "quadrupole_coupling_size_MHz": 2.97, "highest_NQR_line_MHz": 2.51}}}, "ground_state": {"method": "r²SCAN", "program": "dft", "energy_above_hull_meV_per_atom": 0, "magnetic_order": "none"}, "notes_on_the_results": {"notes": ["Where the asymmetry is near 1, Vzz's sign and axis say little."]}, "run_times": {"this_property": ["r²SCAN single point with electric field gradients (12 atoms, 240 k-points): 19 s on 4 vCPUs (Intel Xeon)."]}}